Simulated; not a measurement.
{"formula": "DyNiBi", "space_group": "F-43m", "property": "point defect", "of": {"defect": "Ni vacancy"}, "method": {"name": "HSE06 supercell at one k-point, with the atoms held where r²SCAN left them after a search in PBEsol, and corrected for its size", "program": "VASP 6.6.1, with our DFT code for the band gap and the permittivities, and pydefect 0.10.1 for the correction"}, "notes": ["Charges from +2 to −2 were calculated, in a supercell of 48 atoms whose images lie 11.1 Å apart. There, at one mean-value k-point, away from Γ, VASP relaxed ten defect structures with PBEsol, and then, with r²SCAN, the best at each charge that the defect held. A relaxation stops, often at its first step in the second functional, once it is predicted to gain under 4 meV more in the first or 8 meV in the second, and that gain is counted. One that runs out of steps may have up to 50 meV left. The size correction (after Kumagai and Oba) uses a static permittivity of 23.", "The remaining notes are on the crystal's structure and ground state.", "Dy is calculated as trivalent, with its 4f electrons held in the core, so their moment and levels are left out. Its PAW file is pslibrary's, regenerated with an added f projector that was set by agreement with VASP.", "Without spin–orbit coupling, the gap in r²SCAN of a compound of Pb, Bi or Po can be far wider than the real one, as it is in PbTe and Bi₂Te₃.", "The ground state's values with spin–orbit coupling are our DFT code's without it, plus the changes that VASP finds in r²SCAN, since our DFT code can't add it with our PAW files that hold 4f electrons in the core."], "caution": "The crystal's structure or ground state is in some doubt; see the notes after the results.", "structure": {"cell": {"a": 6.428}, "sites": [["Dy", "4a", 0, 0, 0], ["Ni", "4c", 0.25, 0.25, 0.25], ["Bi", "4b", 0.5, 0.5, 0.5]], "relaxed_in": "r²SCAN", "starting_structure": "a calculated one from the Materials Project"}, "values": {"host_band_gap_eV": 0.31, "stable_charges": [0], "transition_levels": []}, "ground_state": {"method": "r²SCAN", "program": "our DFT code", "energy_above_hull_meV_per_atom": 0, "magnetic_order_without_4f_moments": "none"}, "notes_on_the_results": {"notes": ["VASP then ran HSE06 on one of the defect's structures and on the perfect cell, with the atoms held. Those are the states that were stable in r²SCAN or might become so, and the hybrid hasn't tested any other charge. The valence-band top is the perfect cell's highest level, moved by r²SCAN's step from its k-point to the true top, and the gap of 0.3 eV is HSE06's by our DFT code. These values leave out spin–orbit coupling, which narrows the ground state's gap by 0.06 eV. The 4f electrons of Dy are held in the core, so any band edge, level or trapping that they would bring is left out.", "The defect is neutral at every Fermi level, with no level found in the gap. No positive state was found to be stable in the gap. No negative state was found to be stable in the gap.", "Counting from the valence-band top, the study from r²SCAN's energies, in the same gap, has no level in the gap.", "At a charge of 0, its 4 nearest Dy (at first 2.78 Å away) move about 0.1 Å inwards, and its 4 nearest Bi (at first 2.78 Å away) move about 0.05 Å outwards.", "The remaining notes are on the crystal's structure and ground state.", "The ground state's band edges weren't searched for again with spin–orbit coupling, so its gap with that may be too wide."], "on_the_method": {"known_error": "This sort of defect wasn't checked systematically, but donors' levels deeper than 0.1 eV were 0.3 eV from measured ones on average, and anion vacancies' 0.5 eV."}}, "run_times": {"this_property": ["Our DFT code, r²SCAN single point (3 atoms, 5×5×5 k-mesh): 4 s on 4 vCPUs (AMD EPYC).", "Our DFT code, HSE06 single point (3 atoms, 6×6×6 k-mesh): 25 s on 16 vCPUs (AMD EPYC).", "Our DFT code, r²SCAN single point with band energies (3 atoms, 7×7×7 k-mesh, bands at 4 k-points): 6 s on 4 vCPUs (AMD EPYC).", "Our DFT code, r²SCAN DFPT Γ-point phonons, permittivity and Born charges with their ground state (3 atoms, 7×7×7 k-mesh, 10×10×10 non-uniform k-mesh for the field's response in a reduced basis): 2.0 min on 4 vCPUs (AMD EPYC).", "pydefect, finite-size charge corrections, 8 runs: 2 to 3 s each on 4 vCPUs (AMD EPYC), summing to 19 s.", "Its runs, timed or not, include those on the perfect crystal, and the semilocal search for the defect's structures."]}}